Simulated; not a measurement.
{"subject": "Diffusion of one Mg adatom at a B step (with a triangular microfacet) of Hf(0001)", "series": ["Adatoms at a B step (with a triangular microfacet) of Hf(0001), in which the adatom changes", "Mg adatoms at a B step (with a triangular microfacet) of metals' close-packed faces, in which the substrate's metal changes"], "substrate": "The cell has Hf₁₀₈ and one adatom, in 9.48 × 22.45 Å at 90°, and is 26.1 Å high. It was cut from the hcp crystal (a = 3.160 Å in PBEsol, and r²SCAN+rVV10's c/a of 1.577), with close-packed rows along x, and its lowest 54 atoms are held. The slab is the vicinal (1 0 -1 8) face, whose straight steps have no kinks and lie only four or five rows apart. The clean slab was relaxed in each semilocal method, also from one random shake, which found nothing lower by over 0.02 eV. No other reconstruction was tried, whatever the real face does.", "method": {"PBEsol": "Plane-wave PAW in the DFT code, with a cutoff of 420 eV (the middle of a smooth one), 4 × 2 k-points shifted off Γ, Gaussian smearing of 0.15 eV extrapolated to zero, and a dipole correction. Sites and saddles were run without spin, unless a test of each found a lower magnetic state. Each site and saddle is converged to 0.03 eV/Å on DFT's own forces, and each saddle's DFT curvature along its path is negative or nearly zero, unless a doubt says otherwise. Forces had an SCF tolerance of 1e-6 eV an atom, which is looser than the default. Each energy had the default, and the program's search for lower electronic states. In a magnetic slab that search keeps the order of the slab's moments.", "r²SCAN+rVV10": "Converged in the same way at its own lattice constant (+0.8%), with a cutoff of 450 eV. Its points began at PBEsol's, and it had no search of its own for other sites or paths.", "RPBE": "Converged in the same way at its own lattice constant (+2.3%), with a cutoff of 420 eV. Its points began at PBEsol's, and it had no search of its own for other sites or paths.", "search": "The learned potential PET-MAD-S v1.6.0, corrected to this case's 41 PBEsol points, proposed the structures. From 23 unlike places it found 7 sites and traced 7 paths between sites, and 1 exchange with one surface atom, of which DFT followed the lowest if it came within about 0.6 eV of the hops. Every energy here is DFT's, but which sites a saddle joins, and the stability of each point in other directions, rest on that corrected potential.", "left_out": "The energies have no zero-point or thermal part, and no spin–orbit coupling. The cell is neutral, and the surface has no defects but those named."}, "known_errors": ["Against 5 measured barriers along steps, r²SCAN+rVV10's median error is 35% (0.27 eV), and against 10 measured Ehrlich–Schwoebel barriers it is 0.15 eV (120% of their mean size), with 0.68 eV the worst. PBEsol's are 39% and 136%, and RPBE's 30% and 98%. Always guessing the median measured value would err by 18% and 0.05 eV (44%), so both miss our marks. It was noticed afterwards that one measured descent probably counts from a trap at the step's brink. Counted so, r²SCAN+rVV10's median error falls to 0.10 eV (85%), which still misses. Real steps have kinks, at which descent can be easier. On flat faces, mostly of metals, r²SCAN+rVV10's barriers have a median error of 26% against 87 measurements, which misses our mark of 20%.", "Against 26 measured adsorption energies of metal atoms, nearly all on metals, r²SCAN+rVV10's median error is 26% (0.53 eV; always guessing the measured median gives 15%), and it binds too strongly in 21. That misses our mark of 10%.", "A harder search from other starts, begun on another potential, was made for 7 random cases of this sort (1 slower one had not ended, and may do worse). It changed none of 27 barriers by over 0.03 eV, and 1 more had a value in only one of the searches. Rearranged structures are only met by chance, and it met one over 0.1 eV below the usual search's lowest in none of those cases.", "In 4 random cases at steps, one more layer with a finer k-mesh and more vacuum changed barriers by a mean of 0.02 eV (4% of their mean size) and at most 0.05 eV, and adsorption energies by a mean of 0.01 eV (1% or less of their mean size) and at most 0.01 eV. It changed one case's Ehrlich–Schwoebel barriers by more, from +0.09 to -0.06 eV by a hop, and from -0.07 to -0.16 by exchange. Wider terraces weren't tried. "], "meanings": "An adsorption energy is from the clean slab and the free atom, and is negative where the atom binds. The terrace's hop runs along the step, between the first and second rows behind the edge's own. A barrier for descending counts from the lowest site at the brink, or from the terrace's if the brink has none. An Ehrlich–Schwoebel barrier is the descent's saddle less that of the terrace's hop. In an exchange the adatom takes the place of an atom of the edge, and pushes it out to the step's foot. Exchange on the terrace and along the foot isn't covered, though on some (100) faces it is the terrace's easier move.", "doubts": ["Some of these results are doubtful; see the notes after them."], "energies_eV": {"barrier for hopping on the terrace": {"PBEsol": 0.119, "r²SCAN+rVV10": 0.145, "RPBE": 0.125}, "barrier for hopping along the step's foot": {"PBEsol": 0.254, "r²SCAN+rVV10": 0.315, "RPBE": 0.284}, "barrier for descending by a hop": {"PBEsol": 0.744, "r²SCAN+rVV10": 0.81, "RPBE": 0.708}, "Ehrlich–Schwoebel barrier, by a hop": {"PBEsol": 0.667, "r²SCAN+rVV10": 0.689, "RPBE": 0.614}, "barrier for descending by exchange": {"PBEsol": 0.915, "r²SCAN+rVV10": 1.011, "RPBE": 0.932}, "Ehrlich–Schwoebel barrier, by exchange": {"PBEsol": 0.838, "r²SCAN+rVV10": 0.89, "RPBE": 0.838}, "energy at the step's foot, from the terrace": {"PBEsol": -0.323, "r²SCAN+rVV10": -0.352, "RPBE": -0.275}, "adsorption energy at the step's foot": {"PBEsol": -2.321, "r²SCAN+rVV10": -2.484, "RPBE": -1.874}}, "agreement_between_methods": ["The barrier for hopping along the step's foot spans 0.061 eV among these 3 methods, or 21% of their mean size.", "The adsorption energy at the step's foot spans 0.610 eV among these 3 methods, or 27% of their mean size.", "Of descent by a hop and descent by exchange, descent by a hop is lower in PBEsol, r²SCAN+rVV10 and RPBE.", "They agree on the sign of each energy that more than one of them gives."], "rates_per_second": {"about": "At 25, 100, 250 and 400 °C, for crossing one copy of that saddle from the site that its barrier counts from, by transition-state theory with no tunnelling or recrossing. Every method takes PBEsol's prefactors, which treat the adatom alone, on a held slab, as a quantum harmonic oscillator. The prefactors haven't been checked against measurements, and an error of 0.1 eV in a barrier changes a rate 49-fold at 25 °C and 5.6-fold at 400 °C.", "hopping on the terrace": {"prefactor": "3.3e12, 3.2e12, 3.2e12, 3.2e12 (from vibrations of 2.7, 2.8 and 6.4 THz at the site, and 2.4 and 6.4 THz across the saddle)", "note": "The barrier is under 3 kT from 250 °C in PBEsol and RPBE, and from 400 °C in r²SCAN+rVV10. The motion is then no longer by separate hops, and the rate is only a scale.", "PBEsol": "3.2e10, 8.0e10, 2.3e11, 4.2e11", "r²SCAN+rVV10": "1.2e10, 3.6e10, 1.3e11, 2.7e11", "RPBE": "2.5e10, 6.7e10, 2.0e11, 3.7e11", "fastest_over_slowest": "2.8, 2.2, 1.8, 1.6"}, "hopping along the step's foot": {"prefactor": "3.0e12, 3.0e12, 3.0e12, 3.0e12 (from vibrations of 3.3, 4.7 and 6.0 THz at the site, and 4.9 and 6.5 THz across the saddle)", "PBEsol": "1.5e8, 1.1e9, 1.1e10, 3.7e10", "r²SCAN+rVV10": "1.4e7, 1.6e8, 2.7e9, 1.3e10", "RPBE": "4.7e7, 4.3e8, 5.4e9, 2.2e10", "fastest_over_slowest": "11, 6.7, 3.9, 2.9"}, "descending by a hop": {"prefactor": "3.4e12, 3.4e12, 3.4e12, 3.4e12 (from vibrations of 2.6, 2.8 and 6.5 THz at the site, and 2.7 and 5.2 THz across the saddle)", "PBEsol": "9.1e-1, 3.0e2, 2.3e5, 9.0e6", "r²SCAN+rVV10": "7.0e-2, 3.9e1, 5.3e4, 2.9e6", "RPBE": "3.7e0, 9.3e2, 5.1e5, 1.7e7", "fastest_over_slowest": "53, 24, 9.6, 5.8"}, "descending by exchange": {"prefactor": "3.3e12, 3.2e12, 3.2e12, 3.2e12 (assumed to be that for hopping on the terrace, so these rates may be tenfold off or more)", "PBEsol": "1.1e-3, 1.4e0, 5.0e3, 4.6e5", "r²SCAN+rVV10": "2.7e-5, 7.2e-2, 5.9e2, 8.7e4", "RPBE": "5.7e-4, 8.4e-1, 3.4e3, 3.4e5", "fastest_over_slowest": "42, 20, 8.4, 5.2"}}, "sites_and_saddles_in_PBEsol": {"terrace site": {"nearest_neighbours_A": "2 Hf at 3.02, 1 Hf at 3.03", "distance_beyond_the_edge's_row_A": -4.44, "height_over_the_edge's_row_A": 2.45, "most_displaced_atom_of_the_slab": "Hf, by 0.06 Å", "adatom's_Hirshfeld_moment_muB": 0.0, "change_in_the_work_function_eV": -0.23, "atoms_around_the_adatom_A": "Mg 0.00 0.00 0.00; Hf 1.58 -0.44 -2.54; Hf -1.58 -0.44 -2.54; Hf 0.00 2.31 -1.96; Hf 3.15 2.28 -1.87; Hf -3.16 2.28 -1.87; Hf 0.00 -3.15 -3.02"}, "saddle on the terrace": {"energy_over_the_terrace_site_eV": 0.119, "nearest_neighbours_A": "1 Hf at 3.00, 1 Hf at 3.01, 1 Hf at 3.18", "distance_beyond_the_edge's_row_A": -3.67, "height_over_the_edge's_row_A": 2.48, "most_displaced_atom_of_the_slab": "Hf, by 0.07 Å", "adatom's_Hirshfeld_moment_muB": 0.0, "change_in_the_work_function_eV": -0.23, "adatom's_rough_share_of_the_motion_along_the_path": 0.95, "atoms_around_the_adatom_A": "Mg 0.00 0.00 0.00; Hf 1.36 1.56 -2.17; Hf -0.23 -1.19 -2.76; Hf -1.80 1.54 -2.12; Hf 2.89 -1.19 -2.65; Hf -0.23 4.10 -1.58"}, "site at the brink": {"energy_over_the_terrace_site_eV": 0.042, "nearest_neighbours_A": "1 Hf at 2.99, 1 Hf at 3.00, 1 Hf at 3.07", "distance_beyond_the_edge's_row_A": -1.85, "height_over_the_edge's_row_A": 2.45, "most_displaced_atom_of_the_slab": "Hf, by 0.06 Å", "adatom's_Hirshfeld_moment_muB": 0.0, "change_in_the_work_function_eV": -0.23, "atoms_around_the_adatom_A": "Mg 0.00 0.00 0.00; Hf 1.58 -0.21 -2.53; Hf -1.59 -0.21 -2.53; Hf 0.00 2.35 -1.97; Hf 0.00 -2.96 -3.02; Hf 3.15 2.34 -1.93; Hf -3.16 2.34 -1.93"}, "saddle of the descent by a hop": {"energy_over_the_terrace_site_eV": 0.787, "nearest_neighbours_A": "2 Hf at 3.05", "distance_beyond_the_edge's_row_A": 1.36, "height_over_the_edge's_row_A": 2.22, "most_displaced_atom_of_the_slab": "Hf, by 0.03 Å", "adatom's_Hirshfeld_moment_muB": 0.0, "change_in_the_work_function_eV": -0.19, "adatom's_rough_share_of_the_motion_along_the_path": 0.99, "atoms_around_the_adatom_A": "Mg 0.00 0.00 0.00; Hf -1.56 -0.81 -2.49; Hf 1.58 -0.81 -2.48; Hf 0.01 -3.41 -2.95; Hf 0.01 0.56 -4.58; Hf -1.57 3.20 -3.91; Hf 1.59 3.20 -3.91"}, "saddle of the descent by exchange": {"energy_over_the_terrace_site_eV": 0.957, "nearest_neighbours_A": "1 Hf at 2.98, 2 Hf at 3.04, 1 Hf at 3.39, 1 Hf at 3.40", "distance_beyond_the_edge's_row_A": -0.73, "height_over_the_edge's_row_A": 1.59, "most_displaced_atom_of_the_slab": "Hf, by 1.68 Å, with its neighbours 1 Hf at 2.87, 1 Hf at 2.88, 1 Hf at 2.98, 1 Mg at 2.98, 1 Hf at 3.36, 1 Hf at 3.39 Å", "adatom's_Hirshfeld_moment_muB": 0.0, "change_in_the_work_function_eV": -0.08, "adatom's_rough_share_of_the_motion_along_the_path": 0.37, "atoms_around_the_adatom_A": "Mg 0.00 0.00 0.00; Hf 0.02 2.73 -1.20; Hf -1.68 -1.67 -1.91; Hf 1.68 -1.67 -1.90; Hf -2.92 1.04 -1.39; Hf 2.92 1.05 -1.39; Hf 0.00 -0.13 -3.76"}, "site at the step's foot": {"energy_over_the_terrace_site_eV": -0.323, "nearest_neighbours_A": "1 Hf at 3.03, 2 Hf at 3.07, 2 Hf at 3.24", "distance_beyond_the_edge's_row_A": 2.8, "height_over_the_edge's_row_A": 0.1, "most_displaced_atom_of_the_slab": "Hf, by 0.09 Å", "adatom's_Hirshfeld_moment_muB": 0.0, "change_in_the_work_function_eV": -0.04, "atoms_around_the_adatom_A": "Mg 0.00 0.00 0.00; Hf 0.00 -1.30 -2.74; Hf 1.58 1.37 -2.25; Hf -1.58 1.37 -2.25; Hf 1.55 -2.76 -0.66; Hf -1.55 -2.76 -0.66"}, "saddle along the step's foot": {"energy_over_the_terrace_site_eV": -0.07, "nearest_neighbours_A": "1 Hf at 2.81, 1 Hf at 2.99, 2 Hf at 3.34", "distance_beyond_the_edge's_row_A": 2.82, "height_over_the_edge's_row_A": 0.07, "most_displaced_atom_of_the_slab": "Hf, by 0.30 Å", "adatom's_Hirshfeld_moment_muB": 0.0, "change_in_the_work_function_eV": -0.06, "adatom's_rough_share_of_the_motion_along_the_path": 0.98, "atoms_around_the_adatom_A": "Mg 0.00 0.00 0.00; Hf 0.00 1.45 -2.40; Hf 0.00 -2.93 -0.61; Hf 1.55 -1.32 -2.65; Hf -1.55 -1.32 -2.65; Hf 3.12 1.28 -2.10; Hf -3.13 1.28 -2.10"}}, "clean_surface": {"work_function_eV": {"PBEsol": 4.03, "r²SCAN+rVV10": 4.02, "RPBE": 3.82}, "largest_Hirshfeld_moment_of_an_atom_muB": {"PBEsol": 0.0, "r²SCAN+rVV10": 0.84, "RPBE": 0.0}}, "free_atom": {"moment_muB": {"PBEsol": 0.0, "r²SCAN+rVV10": 0.0, "RPBE": 0.0}}, "notes_on_the_results": {"doubts": ["For the saddle of the descent by a hop and site at the step's foot, the program warned in RPBE that it couldn't rule out a lower magnetic state.", "The clean slab is magnetic in r²SCAN+rVV10 (up to 0.84 μB on an atom), but not in PBEsol and RPBE. That magnetism may be an error of the functional, which its values then carry."]}, "run_times": ["r²SCAN+rVV10 relaxation of a bulk metal in the DFT code (2 atoms): 16 s on 8 vCPUs (AMD EPYC).", "r²SCAN+rVV10 relaxation of a clean slab (108 atoms): 656 s on one H100.", "PBEsol relaxation of a bulk metal in the DFT code (2 atoms): 10 s on 8 vCPUs (AMD EPYC).", "PBEsol relaxation of a clean slab, 2 runs (108 atoms): 37 to 56 s each on one H100.", "search for sites and paths on the learned potential PET-MAD-S v1.6.0 (109 atoms): 380 s on 8 vCPUs (AMD EPYC).", "PBEsol single points that steer the search in the DFT code, 6 runs (109 atoms): 19 to 44 s each on one H100.", "search for sites and paths on the learned potential PET-MAD-S v1.6.0, corrected to the DFT points so far, 3 runs (109 atoms): 299 to 698 s each on 8 vCPUs (AMD EPYC, Intel Xeon).", "PBEsol points that settle a minimum, and its search for lower states, in the DFT code, 4 runs (109 atoms): 66 to 90 s each on one H100.", "PBEsol points that settle a saddle, and its search for lower states, in the DFT code, 4 runs (109 atoms): 74 to 89 s each on one H100.", "PBEsol single point of a clean slab, with the search for lower states, in the DFT code (108 atoms): 53 s on one H100.", "PBEsol states of a free atom in the DFT code (1 atoms): 6 s on 8 vCPUs (AMD EPYC).", "PBEsol single points for the adatom's vibrations in the DFT code, 6 runs (109 atoms): 43 to 53 s each on one H100.", "r²SCAN+rVV10 single point of a clean slab, with the search for lower states, in the DFT code (108 atoms): 179 s on one H100.", "r²SCAN+rVV10 states of a free atom in the DFT code (1 atoms): 36 s on 8 vCPUs (AMD EPYC).", "r²SCAN+rVV10 points that settle a minimum, and its search for lower states, in the DFT code, 3 runs (109 atoms): 204 to 243 s each on one H100.", "r²SCAN+rVV10 points that settle a saddle, and its search for lower states, in the DFT code, 4 runs (109 atoms): 202 to 307 s each on one H100.", "RPBE relaxation of a bulk metal in the DFT code (2 atoms): 22 s on 8 vCPUs (AMD EPYC).", "RPBE relaxation of a clean slab, 2 runs (108 atoms): 85 to 247 s each on one H100.", "RPBE single point of a clean slab, with the search for lower states, in the DFT code (108 atoms): 235 s on one H100.", "RPBE states of a free atom in the DFT code (1 atoms): 7 s on 8 vCPUs (AMD EPYC).", "RPBE points that settle a minimum, and its search for lower states, in the DFT code, 3 runs (109 atoms): 202 to 251 s each on one H100.", "RPBE points that settle a saddle, and its search for lower states, in the DFT code, 4 runs (109 atoms): 189 to 311 s each on one H100."]}